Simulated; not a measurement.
{"formula": "SbSI", "space_group": "Pnma", "property": "the elastic constants, and the bulk, shear and Young's moduli", "method": {"name": "small strains, starting from the crystal as relaxed in r²SCAN", "program": "our DFT code", "run_in": "r²SCAN", "as_run": ["Our DFT code strained the relaxed crystal, in r²SCAN."], "by_quantity": ["bulk modulus: r²SCAN, Hill's mean"], "in_general": "The cell is strained slightly along each independent direction, its atoms are relaxed, and the elastic constants are read from the stresses, in the ground state's own method and magnetic order. The moduli are Hill's means for a dense polycrystal at 0 K. They say how a perfect crystal gives at first, and nothing of when it yields or breaks. Our DFT code, VASP or ABINIT gives the forces and stresses, and our own scripts fit the constants to them. Outside our DFT code they also relax the atoms, and they correct VASP's stress for its cutoff.", "caveats": ["The moduli of chains, molecules or separate atoms can depend strongly on how dispersion forces are treated. In our tests on seven such crystals, rVV10 multiplied r²SCAN's bulk modulus by 1.0 to 2.1, most in a noble gas and least in those with hydrogen bonds."]}, "notes": ["Our DFT code strained the relaxed crystal, in r²SCAN.", "The moduli of chains, molecules or separate atoms can depend strongly on how dispersion forces are treated. In our tests on seven such crystals, rVV10 multiplied r²SCAN's bulk modulus by 1.0 to 2.1, most in a noble gas and least in those with hydrogen bonds."], "caution": "Some of these results are doubtful; see the notes after them.", "values": {"bulk_modulus_in_GPa": 14, "shear_modulus_in_GPa": 8, "Young's_modulus_in_GPa": 20}, "structure": {"cell": {"a": 8.894, "b": 4.11, "c": 10.46}, "sites": [["Sb", "4c", 0.1077, 0.25, 0.1247], ["S", "4c", 0.3484, 0.25, 0.4598], ["I", "4c", 0.0149, 0.25, 0.6775]], "relaxed_in": "r²SCAN", "starting_structure": "a measured one from the Crystallography Open Database"}, "notes_on_the_results": {"notes": ["Elastic constants in GPa (atoms relaxed under strains of about 1%, x along a and y in the plane of a and b): C₁₁ = 20.0, C₁₂ = 5.6, C₁₃ = 5.9, C₂₂ = 57.9, C₂₃ = 10.5, C₃₃ = 22.2, C₄₄ = 13.4, C₅₅ = 4.4, C₆₆ = 3.8.", "A polycrystal, by Hill's mean: bulk modulus 14.4 GPa, shear modulus 8.1 GPa, Young's modulus 20.4 GPa, Poisson's ratio 0.26. The crystal is so anisotropic that the mean is only a rough guide, since Reuss's and Voigt's bounds put the shear modulus between 6.6 and 9.5 GPa."]}, "run_times": {"this_calculation": ["Our DFT code, r²SCAN relaxation in a fixed cell for the elastic constants, 7 runs (12 atoms, 60 k-points): from 21 s (5 steps) to 71 s (11 steps) on 16 vCPUs, summing to 5.5 min."]}}